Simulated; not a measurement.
{"formula": "La3Ni4In7", "space_group": "C2/m", "property": "Bader charges", "method": {"name": "r²SCAN, with Bader's analysis of the density", "program": "our DFT code", "known_error": "In our tests on over 100 crystals, our DFT code's and VASP's mean charges of an element differed by 0.01 e in the median, and by about 0.3 e at most, in perchlorates, where our DFT code's match a calculation with all the electrons."}, "notes": ["Sites are numbered by element in the order of the structure's list, and are given only where an element's atoms differ by 0.05 e or more.", "A Bader charge is not an oxidation state: in a salt it's usually smaller, and in an alloy it also counts how the atoms share the space.", "Our own script averages the atoms' charges, and gives any maximum of the density on a bond between two like atoms of a non-metal or metalloid to those atoms.", "Electrons between the atoms, as in an electride, count as an atom's unless the density has a maximum there."], "values": {"mean_charges_e": {"La": 1.41, "Ni": -0.73, "In": -0.19}, "charges_of_unlike_sites_e": {"La1": 1.49, "La2": 1.37, "Ni1": -0.69, "Ni2": -0.76, "In1": -0.36, "In2": -0.14, "In3": -0.19, "In4": -0.16}, "mean_basin_volumes_Å3": {"La": 22.8, "Ni": 18.4, "In": 23.1}}, "structure": {"cell": {"a": 16.481, "b": 4.444, "c": 9.928, "beta": 123.39}, "sites": [["La", "2a", 0, 0, 0], ["La", "4i", 0.3102, 0, 0.2988], ["Ni", "4i", 0.1177, 0, 0.8421], ["Ni", "4i", 0.3339, 0, 0.7186], ["In", "2c", 0, 0, 0.5], ["In", "4i", 0.1642, 0, 0.4251], ["In", "4i", 0.3202, 0, 0.971], ["In", "4i", 0.4922, 0, 0.7189]], "relaxed_in": "r²SCAN", "starting_structure": "a calculated one from the Alexandria database"}, "ground_state": {"method": "r²SCAN", "program": "our DFT code", "energy_above_hull_meV_per_atom": 43, "magnetic_order": "none"}, "run_times": {"this_property": ["Our DFT code, r²SCAN single point with Bader charges (14 atoms, 288 k-points): 26 s on 16 vCPUs (AMD EPYC)."]}}